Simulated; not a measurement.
{"formula": "AgAu8Ga2", "space_group": "C2/m", "property": "orbital make-up of the electronic states", "method": {"name": "r²SCAN, with Löwdin's projections of the states", "program": "our DFT code", "known_error": "In our tests on 61 crystals, our DFT code and VASP agreed within 0.05 eV on a centre and 1 point on a share nine times in ten, but another choice of orbitals often changes a share by 10 to 60% of itself, and typically moves a centre by 0.1 eV, or by 0.3 for an early metal's d and 0.7 for a metal's p."}, "notes": ["Our DFT code projects the states on free atoms' orbitals, made orthogonal by Löwdin's method, and our own script averages over energy, so counts and shares are approximate.", "A shell's centre is the mean energy of the middle 80% of its filled states, over all its element's atoms, and its marks are the means around their 10% and 90% points. Its count includes its share of the bonds, so a formally empty shell has one too.", "Energies are from the Fermi level, and states are counted down to −12 eV, or −17 for Ga 4s and Ga 4p. A shell may have gaps between its marks, so its centre is a mean and needn't be a level. Weight in a distant band can pull a mark far out, and the centre too.", "Densities of states are of both spins, and are converged to about 5%, except beside narrow peaks and in dips. Those at the Fermi level are averaged over about 0.1 eV, so beside a steep edge they take in its tail.", "These states are calculated without spin–orbit coupling, which would split Au 5d."], "caution": "Some of these results are doubtful; see the notes after them.", "values": {"filled_shells": {"Ag 4d": {"electrons_per_atom": 9.9, "centre_eV": -4.51, "lower_mark_eV": -6.2, "upper_mark_eV": -3.0}, "Au 5d": {"electrons_per_atom": 9.7, "centre_eV": -4.71, "lower_mark_eV": -6.5, "upper_mark_eV": -2.9}, "Ga 4s": {"electrons_per_atom": 1.4, "centre_eV": -6.86, "lower_mark_eV": -9.9, "upper_mark_eV": -1.1}, "Ga 4p": {"electrons_per_atom": 2.4, "centre_eV": -4.43, "lower_mark_eV": -7.9, "upper_mark_eV": -0.7}}, "states_at_the_fermi_level_per_eV_per_atom": 0.23, "mean_states_per_eV_per_atom_in_ranges_from_the_fermi_level": {"−1.5 to 0 eV": 0.29, "−0.3 to 0 eV": 0.24, "0 to 0.3 eV": 0.24, "0 to 1.5 eV": 0.28}, "shares_at_the_fermi_level_percent": {"Ga 4p": 27, "Au 5d": 23, "Ga 4s": 8, "Ag 4d": 2, "the rest": 40}, "states_at_the_fermi_level_per_eV_per_atom_of_its_element": {"Ag 4d": 0.038, "Au 5d": 0.072, "Ga 4s": 0.098, "Ga 4p": 0.34}}, "structure": {"cell": {"a": 15.283, "b": 4.023, "c": 6.655, "beta": 110.98}, "sites": [["Ag", "2a", 0, 0, 0], ["Au", "4i", 0.0942, 0, 0.464], ["Au", "4i", 0.1766, 0, 0.9386], ["Au", "4i", 0.3422, 0, 0.7597], ["Au", "4i", 0.4584, 0, 0.2585], ["Ga", "4i", 0.2927, 0, 0.3349]], "relaxed_in": "r²SCAN", "starting_structure": "a calculated one from the Alexandria database"}, "ground_state": {"method": "r²SCAN", "program": "our DFT code", "energy_above_hull_meV_per_atom": 32, "magnetic_order": "none"}, "notes_on_the_results": {"notes": ["Within 1.5 eV of the Fermi level the density of states, per eV and atom and averaged over about 0.1 eV, is highest (0.33) at −1.40 eV. Within 1.5 eV of the Fermi level it is lowest (0.23) at the Fermi level.", "The rest of the states lies in shells that aren't named, such as most elements' outer s, or in no orbital, as between the atoms. At the Fermi level it is so large that the named shells are a poor description. Most metals' empty p shells aren't projected on, so their neighbours' counts and shares take in part of that weight."]}, "run_times": {"this_property": ["Our DFT code, r²SCAN single point with density of states (11 atoms, 486 k-points, 3,179-point k-mesh for the density of states): 1.9 min on 16 vCPUs (AMD EPYC)."]}}